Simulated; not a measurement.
{"formula": "Ca8AsP3I4", "space_group": "R-3m", "property": "point defect", "of": {"defect": "C on As's site"}, "method": {"name": "r²SCAN+rVV10 supercell at one k-point, searched from several starting structures in PBEsol, corrected for its size, and set against HSE06's band edges", "program": "VASP 6.6.1, with our DFT code for the band edges and the permittivity, and pydefect 0.10.1 for the correction", "known_error": "Twenty-four acceptors' levels were 0.26 eV from measured ones on average, and mostly too deep; formation energies were 0.5 eV off for Schottky and Frenkel pairs, nearly all in halides, and a like calculation of neutral oxygen vacancies was 0.8 eV off."}, "notes": ["Charges from +1 to −1 were calculated, in a supercell of 64 atoms whose images lie 12.4 Å apart. There, at one mean-value k-point, away from Γ, VASP relaxed ten defect structures with PBEsol, and then, with r²SCAN+rVV10, the best at each charge that the defect held. A relaxation stops, often at its first step in the second functional, once it is predicted to gain under 4 meV more in the first or 8 meV in the second, and that gain is counted. One that runs out of steps may have up to 50 meV left. The size correction (after Kumagai and Oba) uses a static permittivity of 9.9 to 11.7 by axis.", "I₂ is taken as no richer than at 1000 K and 1 bar, and all else is at 0 K.", "Each charge's spin was chosen at a k-point that splits degenerate levels, and in PBEsol unless another came close there, so a higher one may be the true one. Only the nearest neighbours are listed, so longer bonds may be left out.", "The remaining notes are on the crystal's structure and ground state.", "The gap in r²SCAN+rVV10 is typically 20 to 30% too narrow, by our tests."], "values": {"host_band_gap_eV": 2.27, "stable_charges": [1, 0, -1], "transition_levels": [{"charges": "+1/0", "above_valence_band_eV": 0.37, "below_conduction_band_eV": 1.9}, {"charges": "0/-1", "above_valence_band_eV": 1.12, "below_conduction_band_eV": 1.15}], "formation_energy_with_fermi_level_at_valence_band_top_eV": {"+1": 1.21, "0": 1.58, "-1": 2.7}, "formation_energy_with_fermi_level_in_mid_gap_eV": 1.57, "growth_for_these_energies": {"favours_the_defect": "most", "chemical_potentials_from_elements_at_0_K_eV": {"C": -0.49, "As": -3.74}, "in_equilibrium_with": ["elemental Ca", "solid Ca₂AsI from the Materials Project", "solid Ca₂C₃ from our own calculations", "solid Ca₃AsI₃ from the Materials Project"]}, "unpaired_electrons": {"+1": 2, "0": 1, "-1": 0}, "capture_of_a_carrier": {"charge_before": 0, "captures": "electron", "zero_phonon_line_eV": 1.15, "relaxation_energy_eV": 0.43, "mean_phonon_energy_meV": 29, "huang_rhys_factor": 14.8, "classical_barrier_to_nonradiative_capture_eV": 0.31, "emission_peak_if_radiative_eV": 0.72, "emission_width_at_300_K_eV": 0.37}}, "structure": {"cell": {"a": 8.6, "c": 22.118}, "sites": [["Ca", "6c", 0, 0, 0.2697], ["Ca", "18h", 0.1648, 0.8352, 0.6026], ["As", "3a", 0, 0, 0], ["P", "9e", 0.5, 0, 0], ["I", "3b", 0, 0, 0.5], ["I", "9d", 0.5, 0, 0.5]], "relaxed_in": "r²SCAN+rVV10", "starting_structure": "a calculated one from the Alexandria database"}, "ground_state": {"method": "r²SCAN+rVV10", "program": "our DFT code", "energy_above_hull_meV_per_atom": 1, "magnetic_order": "none"}, "notes_on_the_results": {"notes": ["Aligned by the mean electrostatic potential, HSE06's valence-band top lies 0.25 eV below r²SCAN+rVV10's, and its conduction-band bottom 0.19 eV above r²SCAN+rVV10's, whose gap is 1.83 eV with the supercell's settings. These values leave out spin–orbit coupling, which narrows the ground state's gap by 0.06 eV. Unless it is said below, a deep level stays put while those edges move, so its depth changes by that edge's shift.", "At a charge of −1, it has 6 Ca at 2.58 Å, where As had 6 Ca at 2.88 Å. At a charge of 0, with one unpaired electron and 72% of the atoms' spin on one C, it has 6 Ca at 2.65 to 2.70 Å, where As had 6 Ca at 2.88 Å. At a charge of +1, with two unpaired electrons and 77% of the atoms' spin on one C, it has 6 Ca at 2.77 to 2.81 Å, where As had 6 Ca at 2.88 Å.", "At a charge of 0 the defect can capture an electron from the conduction-band bottom, which frees 1.15 eV. The atoms then move, by 2.1 amu^½ Å in mass-weighted distance, and give 0.43 eV to phonons, so the emission peaks at 0.72 eV. Of that relaxation, 0.14 eV is the correction for the cell's size, mostly for the ions' polarisation beyond it. The motion and its forces are only those within the cell. By the forces that set off that motion, the phonons' mean energy is 29 meV, and so the Huang–Rhys factor is 15. That makes the band 0.26 eV wide at half its height in the cold, and 0.37 eV at 300 K. The two states' parabolas cross 0.31 eV up, which is the classical barrier to capture without light. Any error in HSE06's gap passes into these energies. Stiff modes rule the phonons' mean energy, so the Huang–Rhys factor is a lower bound. In our tests in GaN, this method's emission peaks were 0.15 to 0.9 eV too low."]}, "run_times": {"this_property": ["Our DFT code, r²SCAN single point, 2 runs (16 atoms): 11 s (25 k-points) and 24 s (108 k-points) on 4 vCPUs (Intel Xeon).", "Our DFT code, r²SCAN single point with band energies (16 atoms, 25 k-points, bands at 35 k-points): 10 s on 16 vCPUs (Intel Xeon).", "Our DFT code, r²SCAN single point with band energies, 2 runs (16 atoms): 10 s (25 k-points, bands at 3 k-points) and 22 s (50 k-points, bands at 4 k-points) on 4 vCPUs (Intel Xeon).", "Our DFT code, HSE06 single point (16 atoms, 25 k-points): 54 s on 16 vCPUs (Intel Xeon).", "Our DFT code, r²SCAN DFPT Γ-point phonons, permittivity and Born charges with their ground state (16 atoms, 50 k-points, further k-points of its own for the field's response): 1.8 min on 16 vCPUs (Intel Xeon).", "pydefect, finite-size charge corrections, 11 runs: 2 s each on 4 vCPUs, summing to 22 s.", "Its runs, timed or not, include those on the perfect crystal, and any on an element, but not those behind its hull of competing phases."]}}